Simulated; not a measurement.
{"formula": "Sc3AgGa2", "space_group": "P-3m1", "property": "Bader charges", "method": {"name": "r²SCAN, with Bader's analysis of the density", "program": "our DFT code", "known_error": "In our tests on over 100 crystals, our DFT code's and VASP's mean charges of an element differed by 0.01 e in the median, and by about 0.3 e at most, in perchlorates, where our DFT code's match a calculation with all the electrons."}, "notes": ["Sites are numbered by element in the order of the structure's list, and are given only where an element's atoms differ by 0.05 e or more.", "A Bader charge is not an oxidation state: in a salt it's usually smaller, and in an alloy it also counts how the atoms share the space.", "Our own script averages the atoms' charges, and gives any maximum of the density on a bond between two like atoms of a non-metal or metalloid to those atoms.", "Electrons between the atoms, as in an electride, count as an atom's unless the density has a maximum there."], "values": {"mean_charges_e": {"Sc": 1.46, "Ag": -1.36, "Ga": -1.51}, "charges_of_unlike_sites_e": {"Sc1": 1.47, "Sc2": 1.42, "Sc3": 1.49, "Ga1": -1.56, "Ga2": -1.65, "Ga3": -1.41}, "mean_basin_volumes_Å3": {"Sc": 12.2, "Ag": 25.8, "Ga": 26.4}}, "structure": {"cell": {"a": 4.766, "c": 11.696}, "sites": [["Sc", "2c", 0, 0, 0.2463], ["Sc", "2d", "1/3", "2/3", 0.0783], ["Sc", "2d", "1/3", "2/3", 0.581], ["Ag", "2d", "1/3", "2/3", 0.3242], ["Ga", "1a", 0, 0, 0], ["Ga", "1b", 0, 0, 0.5], ["Ga", "2d", "1/3", "2/3", 0.8248]], "relaxed_in": "r²SCAN", "starting_structure": "a calculated one from the Alexandria database"}, "ground_state": {"method": "r²SCAN", "program": "our DFT code", "energy_above_hull_meV_per_atom": 28, "magnetic_order": "none"}, "run_times": {"this_property": ["Our DFT code, r²SCAN single point with Bader charges (12 atoms, 540 k-points): 11 s on 16 vCPUs (AMD EPYC)."]}}